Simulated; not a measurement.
{"formula": "Cs2ScPaTe4", "space_group": "P2/m", "property": "band gap", "method": {"name": "HSE06, without phonons or spin–orbit coupling", "program": "dft", "known_error": "In our tests HSE06 left no gap in two magnets that are measured to have one of about 1 eV or more."}, "notes": ["The calculation keeps the crystal's symmetry, so it could miss a gap that needs orbitals or charges to order, or atoms to pair.", "The remaining notes are on the crystal's structure and ground state.", "Few compounds of Pa have been made, so a missing competing phase is likelier than usual.", "A partly filled 5f shell has several states in r²SCAN, and a calculation can end in one that is up to 0.1 eV per atom above the lowest, with another gap and another ranking of the magnetic orders. In our tests, r²SCAN's volumes for metals with moments on uranium, plutonium or americium ran from 6% too small to 15% too large.", "The ground state's moments on protactinium are the spins alone, without the orbital moments that spin–orbit coupling brings. The real moments on protactinium, and their order, may be quite different, and in many such metals they vanish.", "DFT can miss strong correlation in the 5f bands of protactinium, so the real states at the Fermi level may be quite different.", "r²SCAN+rVV10 can give a metal moments that are too large, or that the real one lacks, and can choose the wrong order."], "caution": "Some of these results are doubtful; see the notes after them.", "values": {"band_gap_eV": 0.0}, "structure": {"cell": {"a": 7.663, "b": 4.367, "c": 9.284, "beta": 105.52}, "sites": [["Cs", "1a", 0, 0, 0], ["Cs", "1e", 0.5, 0.5, 0], ["Sc", "1f", 0, 0.5, 0.5], ["Pa", "1g", 0.5, 0, 0.5], ["Te", "2m", 0.2166, 0, 0.6862], ["Te", "2n", 0.2551, 0.5, 0.3051]], "relaxed_in": "r²SCAN+rVV10", "starting_structure": "a calculated one from the Alexandria database"}, "ground_state": {"method": "r²SCAN+rVV10", "program": "dft", "energy_above_hull_meV_per_atom": 30, "band_gap_eV": 0.0, "band_gap_with_spin_orbit_eV": 0.0, "magnetic_order": "antiferromagnetic", "kind_of_order_is_decided_in_this_method": false}, "notes_on_the_results": {"notes": ["HSE06's state is the lower of two that were found with the d or f orbitals filled differently, by 12 meV per atom.", "The remaining notes are on the crystal's structure and ground state.", "The magnetic order is undecided, since the lowest states are too close to rank with confidence.", "Spin–orbit coupling takes the ground state's density of states at the Fermi level from 0.33 to 0.40 per eV per atom."]}, "run_times": {"this_property": ["HSE06 single point with band energies, 2 runs (16 atoms, 30 k-points, bands at 10 k-points, spin-polarised): 32 to 33 min each on 32 vCPUs (Intel Xeon).", "PBEsol+U single point, 3 runs (16 atoms, 6 k-points, spin-polarised): 29 s to 7.8 min each on 4 vCPUs (Intel Xeon), summing to 9.1 min.", "PBEsol+U search for the lowest filling of the orbitals (16 atoms, 6 k-points, spin-polarised, light settings): 3.2 min on 4 vCPUs (Intel Xeon).", "Together these used 36 vCPU-hours."]}}